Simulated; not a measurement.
{"formula": "CsCl", "space_group": "Pm-3m", "property": "lattice thermal conductivity", "of": {"temperature_K": 600}, "method": {"name": "the phonons' Boltzmann equation with three-phonon, four-phonon and isotope scattering, and wave-like tunnelling between branches, on forces from r²SCAN+rVV10", "program": "The DFT code, phono3py 4.13 and FourPhonon 1.3, with our own scripts for the force constants", "known_error": "In our tests near 300 K, some in PBEsol, crystals that were too anharmonic for this method or had imaginary modes came out at 0.3 to 4 times the measured value."}, "notes": ["Wavevectors q are in the reciprocal axes of the conventional cell.", "The remaining notes are on the crystal's structure and ground state.", "The gap of a halide in r²SCAN+rVV10 is typically 25 to 35% too narrow, by our tests."], "caution": "Some of these results are doubtful; see the notes after them.", "values": {"conductivity_W_per_m_K": null}, "structure": {"cell": {"a": 4.085}, "sites": [["Cs", "1a", 0, 0, 0], ["Cl", "1b", 0.5, 0.5, 0.5]], "relaxed_in": "r²SCAN+rVV10", "starting_structure": "a measured one from the Crystallography Open Database"}, "measured": ["The measured thermal conductivity of the lattice is 1 W/(m K), at room temperature (quoted by Knoop, thesis, 2022).", "Defects scatter too, so a real sample's value tends to lie below a perfect crystal's."], "ground_state": {"method": "r²SCAN+rVV10", "program": "dft", "energy_above_hull_meV_per_atom": 0, "magnetic_order": "none"}, "notes_on_the_results": {"notes": ["The conductivity isn't settled, since in displacements as large as thermal motion's at 600 K the cubic forces are 37.9% of the harmonic ones, and we trust force constants of the lattice at rest only up to 30%. The fitted force constants give no imaginary phonon.", "Its phonons' widths are on average 13.7% of their frequencies, where we trust this perturbation theory only up to 8%. Without four-phonon scattering, whose calculated rates are unsure once they are so high, the mean width would be 8.5%. The solution itself came to 0.55 W/(m K), as a mean over directions. That and the figures below may be far off, and count as no values. In our tests, crystals that were too anharmonic mostly came out at 0.4 to 0.9 times their measured conductivities, but CuI at 4 times. The force constants were fitted to the forces in 72 randomly displaced supercells, with Born charges found by perturbation theory with r²SCAN.", "The heat capacity is 1.21 MJ/(m³ K). In displacements as large as classical thermal motion's, the cubic forces are 38% of the harmonic ones. The strongest bonds set that figure, which says little of a loosely held atom. Over all the modes, most of which carry little heat, the phonons' widths are on average 13.7% of their frequencies, and would be 8.5% without four-phonon scattering. Four-phonon collisions make 34% of the scattering of those that carry the heat.", "Half of the heat is carried by phonons below 34 cm⁻¹, and nine tenths below 72, in a spectrum that reaches 166. Half is carried by free paths of over 6.1 nm, in modes that hold 1.5% of the heat capacity. Half is carried by phonons that are faster than 1.6 km/s, and half by those that live longer than 3.4 ps. These medians follow whichever modes still carry the heat, so more scattering can raise them.", "By frequency, in steps of 20 cm⁻¹ from zero, the shares of the heat are 29, 29, 26, 8, 1 and 4%, with 3% above 120. By branch, counted from the lowest at each wavevector, they are 16, 38, 38, 3, 2 and 2%.", "These are the 8 modes with the largest shares of the heat on this mesh of 9,261 wavevectors, each with its number of equivalent wavevectors, its frequency, speed and lifetime, and their joint share: branch 3 at q = (1/21, 0, 0), ×6, 12 cm⁻¹, 3.1 km/s, 77 ps, 10.9%; branch 2 at q = (1/21, 1/21, 0), ×12, 10 cm⁻¹, 1.8 km/s, 74 ps, 6.3%; branch 3 at q = (1/21, 1/21, 0), ×12, 17 cm⁻¹, 3.0 km/s, 12 ps, 2.6%; branch 3 at q = (2/21, 1/21, 0), ×24, 26 cm⁻¹, 2.9 km/s, 5.7 ps, 1.9%; branch 2 at q = (2/21, 2/21, 0), ×12, 20 cm⁻¹, 1.7 km/s, 30 ps, 1.7%; branch 3 at q = (2/21, 0, 0), ×6, 24 cm⁻¹, 3.0 km/s, 17 ps, 1.6%; branch 2 at q = (2/21, 2/21, 1/21), ×24, 21 cm⁻¹, 1.7 km/s, 13 ps, 1.4%; branch 2 at q = (2/21, 1/21, 0), ×24, 15 cm⁻¹, 1.8 km/s, 11 ps, 1.3%. The modes nearest Γ also stand for the longer waves that the mesh misses, so their shares, and those of the lowest frequencies, depend on the mesh. The four-phonon rates are sampled at random, so the lifetime and share of a mode that is scattered mostly that way can be far off.", "It would be 56% higher without four-phonon scattering, the same with one isotope of each element, and 1% lower by relaxation times, which treat every collision as resisting the flow. Tunnelling between modes gives 10% of it, or 0.06 W/(m K), which is left out of the shares of the heat above. Our own correction for the longest sound waves, which phono3py's mesh samples poorly, gives 8% of the conductivity. In grains of 100 nm, whose walls scatter every phonon, it is 0.45 W/(m K), or 82% as much. Of the heat in those grains, tunnelling aside, half is carried below 41 cm⁻¹ and nine tenths below 76, and the lowest three branches carry 91%. Tunnelling isn't calculated again for the mean values without four-phonon scattering, with one isotope of each element and in grains, but is held at 0.06 W/(m K).", "By the fitted force constants, the lowest optical mode at Γ is 107 cm⁻¹, with 79% of its kinetic energy on Cl and 21% on Cs; and the lowest mode of the waves that double the cell, at M, is 41 cm⁻¹, with 100% of its kinetic energy on Cs.", "At 600 K its phonons are strongly damped. Heat then also shifts their frequencies, which is left out, and can change the value by a third or more.", "A separate calculation of its harmonic spectrum, by frozen waves, found no imaginary mode at its own wavevectors."]}, "run_times": {"this_property": ["Drawing of randomly displaced supercells: 1 s on 4 vCPUs (Intel Xeon).", "r²SCAN+rVV10 single point, 64 runs: from 7 s (18 atoms, 6 k-points) to 24 s (24 atoms, 9 k-points) on 4 vCPUs (AMD EPYC), summing to 15 min.", "r²SCAN+rVV10 single point, 12 runs: from 7 s (32 atoms, 6 k-points) to 13 s (28 atoms, 2×2×2 k-mesh) on 16 vCPUs (AMD EPYC), summing to 1.9 min.", "r²SCAN DFPT permittivity and Born charges with their ground state (2 atoms, 128 k-points, further k-points of its own for the field's response): 6 s on 4 vCPUs (AMD EPYC).", "phono3py and FourPhonon, phonon Boltzmann transport with three-phonon scattering and randomly sampled four-phonon processes, after a fit of force constants to given forces (2 atoms, 9,261 three-phonon q-points): 3.7 min on 16 vCPUs (AMD EPYC).", "Together these used 2.5 vCPU-hours."]}}